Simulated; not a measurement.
{"formula": "CaCrF5", "space_group": "C2/c", "property": "lattice thermal conductivity", "of": {"temperature_K": 300}, "method": {"name": "the phonons' Boltzmann equation with three-phonon, four-phonon and isotope scattering but none by spins, and wave-like tunnelling between branches, on forces from r²SCAN+U", "program": "The DFT code, phono3py 4.13 and FourPhonon 1.3, with our own scripts for the force constants", "known_error": "In our test of r²SCAN near 300 K on 7 crystals with such strongly damped phonons, it was typically a factor of 1.4 from the measured value, and mostly too low. None of those was a metal or a magnet, or held hydrogen."}, "notes": ["The conductivity is a mean over directions, for the perfect lattice as it is at 0 K, whether or not that survives to this temperature.", "The force constants were fitted to the forces in 100 randomly displaced supercells, with Born charges found by perturbation theory with PBEsol+U, on the crystal as relaxed in that, with a U of 2.8 eV on Cr.", "The forces are those of the antiferromagnetic state that was calculated, at 0 K. Heat that the spins carry is left out, and so is their scattering of phonons. That scattering would lower the lattice's part, above all where the spins are disordered. In our test at 300 K, MnF₂, MnO and MnTe, and NiO and Fe₂O₃ with a U, came out at 0.7 to 1.4 times their measured conductivities, but Cr₂O₃ at 3.4 times.", "The strongest bonds set the cubic forces' share, which says little of a loosely held atom.", "The carriers' medians are weighted by the heat that each mode carries, and that of the free path needn't be the product of the other two. These medians follow whichever modes still carry the heat, so more scattering can raise them.", "Branches are counted from the lowest at each wavevector.", "The phonons' mesh has 630 wavevectors, and a listed mode's share of the heat is that of all its equivalent wavevectors together. The modes nearest Γ also stand for the longer waves that the mesh misses, so their shares, and those of the lowest frequencies, depend on the mesh. The four-phonon rates are sampled at random, so the lifetime and share of a mode that is scattered mostly that way can be far off.", "Tunnelling between branches is in the conductivity, and is left out of the shares of the heat and of the medians.", "The grains' walls are taken to scatter every phonon. The values by axis within one grain have the bulk crystal's tunnelling.", "An element's sites are numbered in the order in which the structure lists them.", "The heat capacity and the diffusivity too are the vibrations' alone.", "Wavevectors q are in the reciprocal axes of the conventional cell.", "The remaining notes are on the crystal's structure and ground state.", "In our tests on five chlorides and bromides, the gap in r²SCAN with a U was up to 1.5 eV too narrow. We have tested no fluoride, whose gap may be several eV too narrow.", "r²SCAN+U can choose the wrong magnetic order, or give one to a crystal that really has none."], "caution": "Some of these results are doubtful; see the notes after them.", "structure": {"cell": {"a": 8.966, "b": 6.459, "c": 7.535, "beta": 114.91}, "sites": [["Ca", "4e", 0, 0.4554, 0.25], ["Cr", "4a", 0, 0, 0], ["F", "4e", 0, 0.0755, 0.25], ["F", "8f", 0.0124, 0.2933, 0.9712], ["F", "8f", 0.2299, 0.0219, 0.6186]], "relaxed_in": "r²SCAN+U (U = 1 eV on Cr)", "starting_structure": "a measured one from the Crystallography Open Database"}, "values": {"conductivity_W_per_m_K": 3.0, "conductivity_by_axis_W_per_m_K": {"a": 3.6, "b": 2.1, "c": 3.4}, "isotopically_pure_conductivity_W_per_m_K": 3.0, "conductivity_in_100_nm_grains_W_per_m_K": 2.7, "conductivity_by_axis_within_one_100_nm_grain_W_per_m_K": {"a": 3.1, "b": 1.9, "c": 3.1}, "frequency_below_which_heat_is_carried_in_100_nm_grains_cm-1": {"50%": 97, "90%": 375}, "percent_of_heat_by_the_lowest_three_branches_in_100_nm_grains": 39, "lattice_thermal_diffusivity_mm2_per_s": 1.2, "isochoric_heat_capacity_MJ_per_m3_K": 2.43, "heat_carriers": {"median_free_path_nm": 3.7, "median_speed_km_per_s": 3.2, "median_lifetime_ps": 1.4, "percent_of_heat_capacity_that_carries_half_the_heat": 3.0}, "frequency_below_which_heat_is_carried_cm-1": {"50%": 79, "90%": 359}, "percent_of_heat_by_frequency_cm-1": {"0 to 50": 32, "50 to 100": 26, "100 to 150": 14, "150 to 200": 3, "200 to 250": 7, "250 to 300": 3, "300 to 350": 4, "350 to 400": 4, "400 to 450": 2, "over 450": 4}, "percent_of_heat_by_branch": {"1": 19, "2": 18, "3": 8, "4": 7, "5": 5, "6": 7, "7 to 42": 36}, "modes_that_carry_the_most_heat": [{"branch": 2, "at": "q = (0, 0, 1/7)", "equivalent_wavevectors": 2, "frequency_cm-1": 29, "speed_km_per_s": 8.1, "lifetime_ps": 14, "percent_of_heat": 4.5}, {"branch": 1, "at": "q = (0, 1/9, 1/7)", "equivalent_wavevectors": 4, "frequency_cm-1": 31, "speed_km_per_s": 7.5, "lifetime_ps": 6.5, "percent_of_heat": 3.0}, {"branch": 4, "at": "q = (0, 0, 1/7)", "equivalent_wavevectors": 2, "frequency_cm-1": 46, "speed_km_per_s": 6.7, "lifetime_ps": 9.9, "percent_of_heat": 2.2}, {"branch": 1, "at": "q = (0, 2/9, 1/7)", "equivalent_wavevectors": 4, "frequency_cm-1": 37, "speed_km_per_s": 6.3, "lifetime_ps": 8.3, "percent_of_heat": 2.2}, {"branch": 2, "at": "q = (1/5, 1/9, 0)", "equivalent_wavevectors": 4, "frequency_cm-1": 42, "speed_km_per_s": 5.9, "lifetime_ps": 5.8, "percent_of_heat": 1.8}, {"branch": 1, "at": "q = (1/5, 1/9, −2/7)", "equivalent_wavevectors": 4, "frequency_cm-1": 34, "speed_km_per_s": 5.8, "lifetime_ps": 7.0, "percent_of_heat": 1.6}, {"branch": 2, "at": "q = (0, 1/9, 1/7)", "equivalent_wavevectors": 4, "frequency_cm-1": 34, "speed_km_per_s": 3.7, "lifetime_ps": 13, "percent_of_heat": 1.4}, {"branch": 2, "at": "q = (0, 1/9, 0)", "equivalent_wavevectors": 2, "frequency_cm-1": 22, "speed_km_per_s": 3.8, "lifetime_ps": 24, "percent_of_heat": 1.3}], "heat_capacity_weighted_anharmonic_linewidth_percent_of_frequency": 5.3, "that_linewidth_without_four_phonon_scattering_percent": 2.8, "cubic_forces_at_classical_thermal_displacements_percent_of_harmonic": 18, "four_phonon_percent_of_heat_carrying_phonons_scattering": 30, "tunnelling_percent_of_conductivity": 18}, "ground_state": {"method": "r²SCAN+U", "program": "dft", "energy_above_hull_meV_per_atom": 7, "magnetic_order": "antiferromagnetic"}, "notes_on_the_results": {"notes": ["The conductivity would be 62% higher without four-phonon scattering, and 2% lower in the relaxation-time approximation. The rise without four-phonon scattering is more than those collisions' share suggests, partly since it rests on modes with little other scattering, which are sampled coarsely.", "Our own correction for the longest sound waves, which phono3py's mesh samples poorly, gives 8% of the conductivity.", "Tunnelling isn't calculated again for the mean values without four-phonon scattering, with one isotope of each element and in grains, but is held at 0.56 W/(m K).", "By the fitted force constants, the lowest optical mode at Γ is 42 cm⁻¹, with 100% of its kinetic energy on F (54% on F3 and 43% on F2); and the lowest mode of the waves that double the cell, at q = (1/2, 1/2, 0), is 26 cm⁻¹, with 100% of its kinetic energy on F (57% on F3 and 27% on F1). Under 40 cm⁻¹ the fit can be off by tens of cm⁻¹, and can hide a weak instability.", "At 300 K its phonons are strongly damped. Heat then also shifts their frequencies, which is left out, and can change the value by a third or more.", "A separate calculation of its harmonic spectrum, by frozen waves, found no imaginary mode at its own wavevectors."]}, "run_times": {"this_property": ["Drawing of randomly displaced supercells: 2 s on 4 vCPUs (AMD EPYC).", "r²SCAN+U single point, 102 runs (spin-polarised): from 9 s (70 atoms, 2 k-points) to 51 s (70 atoms, 2×2×2 k-mesh) on 16 vCPUs (AMD EPYC), summing to 33 min.", "r²SCAN+U single point, 2 runs (42 atoms, 4 k-points, spin-polarised): 21 to 22 s each on 4 vCPUs (AMD EPYC).", "PBEsol+U single point (14 atoms, 48 k-points, spin-polarised): 10 s on 4 vCPUs (AMD EPYC).", "PBEsol+U single point (14 atoms, 245 k-points, spin-polarised): 17 s on 16 vCPUs (AMD EPYC).", "PBEsol+U relaxation (14 atoms, 48 k-points, spin-polarised, 5 steps): 9 s on 16 vCPUs (AMD EPYC).", "PBEsol+U single point with band energies, 3 runs (14 atoms, 245 k-points, spin-polarised): from 25 s (bands at 51 k-points) to 36 s (bands at 77 k-points) on 16 vCPUs, summing to 93 s.", "PBEsol+U DFPT permittivity and Born charges with their ground state (14 atoms, 75 k-points, spin-polarised): 1.7 min on 16 vCPUs (AMD EPYC).", "phono3py and FourPhonon, phonon Boltzmann transport with three-phonon scattering and randomly sampled four-phonon processes, after a fit of force constants to given forces (14 atoms, 630 three-phonon q-points): 5.8 min on 16 vCPUs (Intel Xeon).", "Together these used 12 vCPU-hours."]}}